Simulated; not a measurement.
{"formula": "Pb3V2O8", "space_group": "C2", "property": "second-order optical susceptibility", "method": {"name": "r²SCAN perturbation theory to third order, for the electrons at low frequency with the ions held", "program": "The DFT code, with our own scripts for the figures over directions", "known_error": "In our tests on 17 crystals with gaps over 1.5 eV in r²SCAN, a main entry was typically 15% from the one measured with infrared light and at worst 3 times it, in NaNO₂, and small entries were far rougher."}, "notes": ["The response has local fields but no excitons, and keeps r²SCAN's own gap, which is about 3.3 eV on its k-mesh, though a mesh can miss the band edges.", "d is half of χ⁽²⁾, in Voigt's notation with x along a, y along b and z normal to both. Symmetry, and Kleinman's at low frequency, gives the entries that aren't listed, and all change sign in the inverted crystal.", "A powder's d is Kurtz and Perry's root mean square over orientations, which ignores phase matching. The largest d is a size, without its sign.", "Where a cation has a lone pair, as Pb, Bi and Sn can, r²SCAN can greatly overstate the polar distortion, as it did in PbTiO₃ and Sn₂P₂S₆.", "The tests that give the known error had no compound of Pb.", "The values leave out spin–orbit coupling.", "The remaining notes are on the crystal's structure and ground state.", "In our tests on thirteen oxides of pentavalent V, the gap in r²SCAN was from 13% narrower than the measured one to 30% wider, and more often wider.", "With spin–orbit coupling a gap in r²SCAN is usually too narrow, so it needn't be nearer the real one than the gap without."], "values": {"powder_d_pm_per_V": 3.32, "largest_d_with_pump_and_harmonic_polarised_alike_pm_per_V": 5.08, "light_polarised_for_that_d": "at θ = 75° from z and φ = 148° from x", "d_pm_per_V": {"d16": 4.42, "d22": -4.06, "d14": -1.69, "d23": -0.3}, "refractive_indices_for_light_polarised": {"along b": 2.17, "at θ = 16° from z and φ = 180° from x": 2.197, "at θ = 74° from z and φ = 0° from x": 2.337}, "miller_ratio_pm_per_V": 0.052}, "structure": {"cell": {"a": 9.405, "b": 6.298, "c": 7.483, "beta": 116.19}, "sites": [["Pb", "2a", 0, 0, 0], ["Pb", "4c", 0.2244, 0.946, 0.6187], ["V", "4c", 0.0937, 0.5054, 0.7982], ["O", "4c", 0.026, 0.2868, 0.2933], ["O", "4c", 0.0381, 0.7097, 0.2335], ["O", "4c", 0.2045, 0.5603, 0.6733], ["O", "4c", 0.2249, 0.4579, 0.0392]], "relaxed_in": "r²SCAN", "starting_structure": "a calculated one from the Materials Project"}, "ground_state": {"method": "r²SCAN", "program": "dft", "energy_above_hull_meV_per_atom": 0, "magnetic_order": "none"}, "notes_on_the_results": {"notes": ["Miller's ratio is the powder's d over the cube of the mean linear susceptibility. The run bounds its own numerical error at 0.01 pm/V in an entry of d."]}, "run_times": {"this_property": ["r²SCAN DFPT Raman tensors and χ⁽²⁾ with their ground state (13 atoms, 3×3×3 k-mesh, 48-point k-mesh for the density and further k-points of its own for the field's response): 38 s on 16 vCPUs (AMD EPYC)."]}}